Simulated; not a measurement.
{"formula": "RuSbTe", "space_group": "Pmn2_1", "property": "Mössbauer parameters", "of": {"nucleus": "99Ru"}, "method": {"name": "r²SCAN", "program": "dft", "known_error": "In our tests its isomer shifts missed 11 measured ones by 0.06 mm/s on average, of a range of 1.9."}, "notes": ["The parameters are for atoms at rest. Velocities are for the γ ray of 89.4 keV. The coupling is eQVzz, for the excited level's tabulated quadrupole moment Q of +231 mb (Stone, IAEA, INDC(NDS)-0833, 2021).", "The isomer shift is against Ru metal, from the density at the nucleus by a straight line that is fitted to the measured shifts of 11 sites. Four of those are complex ions, which we calculated in salts of our own choice. We haven't compared this nucleus's calculated couplings with measured ones.", "Spin–orbit coupling is left out, which can move the gradients at and beside Sb and Te. In our tests it moved some heavy elements' by next to nothing, and Bi's in Bi₂Se₃ by over half."], "caution": "The crystal's structure or ground state is in some doubt; see the notes after the results.", "structure": {"cell": {"a": 3.676, "b": 5.626, "c": 6.557}, "sites": [["Ru", "2a", 0, 0.2448, 0], ["Sb", "2a", 0, 0.4564, 0.3541], ["Te", "2a", 0, 0.0531, 0.6325]], "relaxed_in": "r²SCAN", "starting_structure": "a calculated one from the Open Quantum Materials Database"}, "values": {"sites": {"Ru": {"isomer_shift_mm_per_s": -0.54, "quadrupole_coupling_mm_per_s": 0.59, "Vzz_1e21_V_per_m2": 7.65, "asymmetry": 0.65, "Vzz_axis": "along a"}}}, "ground_state": {"method": "r²SCAN", "program": "dft", "energy_above_hull_meV_per_atom": 94, "magnetic_order": "none"}, "notes_on_the_results": {"notes": ["By Löwdin's projections, Ru's d orbitals hold 7.61 electrons, and dxy + dx²−y² − (dxz + dyz)/2 − dz² is 0.00, with z along the axis of Vzz. These counts move charge from anions to cations, so they compare only between sites with like neighbours, and to about 0.03 electron. A positive imbalance makes Vzz more positive, but uneven p orbitals, which aren't counted, often outweigh it.", "The remaining notes are on the crystal's structure and ground state.", "The crystal lies 94 meV per atom above another structure of this formula, one from our own calculations in space group P2_1/c.", "Another structure of this formula, one from the Materials Project in space group P2_1/c, lies 76 meV per atom below the crystal."]}, "run_times": {"this_property": ["r²SCAN single point with electric field gradients (6 atoms, 2,880 k-points): 36 s on 16 vCPUs (Intel Xeon).", "r²SCAN single point with electric field gradients (6 atoms, 1,344 k-points): 86 s on 4 vCPUs (Intel Xeon).", "r²SCAN single point (6 atoms, 660 k-points): 55 s on 4 vCPUs (Intel Xeon).", "Together these used 19 vCPU-minutes."]}}